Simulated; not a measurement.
{"material": "amorphous SiO₂/largely crystalline HfO₂ with an oxide layer of 50% Bi and 50% Ge", "family": "dipole layers between amorphous silica and largely crystalline hafnia", "design": {"dopant": "Ge", "codopant": "Bi", "share": 50}, "added_cations_1e14_per_cm2": {"Bi": 3.63, "Ge": 3.63}, "method": "Learned potentials made this structure. NEP89 quenched the two films, and PET-MAD relaxed them, and then, with every mass set to 25 u, melted the middle of the stack at 5000 K, held it at 3200 K for 4.5 ps, cooled it to 1400 K in 9 ps and then to 100 K, and relaxed it. r²SCAN at 500 eV (PAW, Γ point, dipole correction) then relaxed it for up to 12 steps, towards 0.12 eV/Å. Atoms tagged 0 stayed where the potentials put them, and those tagged 2 moved as one body. The undoped stacks' and crystalline oxides' values were calculated beforehand in the DFT code, with the same PAW files. A threshold shift is the vacuum step of a blank, which is the same stack with a layer of HfO₂, less this stack's.", "check_against_measurements": "This method missed its check: for six elements, differences between mean shifts were 0.32 V off, where 0.25 was allowed and predicting no change gives 0.44. That supports a large change's direction, and not its size. The other quantities are unchecked. No measured shift was compared for Bi. No measured shift was compared for Ge.", "limits": "There is no silicon channel, gate metal or fixed charge, and the layer was put at the interface by hand. The potentials have no explicit long-range electrostatics. PET-MAD's energies favour large dipoles more than r²SCAN's do, so it probably exaggerates differences between layers. The slab's free faces can set its gap. The melt's height is fixed by an assumed volume for each oxide, which the added thickness mostly repeats.", "note": "This is one small glass. Its step scatters from glass to glass by 0.6 to 1.2 V, depending on the layer, so only the mean of many is a prediction. A state's shares are as the DFT code divides it among the atoms, and another division would give other shares.", "zero_of_the_shifts": "The blank only adds HfO₂ to HfO₂, which should shift nothing, yet its vacuum step lies 0.26 ± 0.05 V from that of the stack with no layer, for an unknown cause. So the zero of these shifts is unsure by about that much, and those from the blank were mostly more negative than the measured ones.", "threshold_shift_of_all_cells_V": {"mean": -0.493, "standard_error": 0.067, "cells": 128, "mean_from_the_stack_with_no_layer": -0.228}, "r2SCAN": {"vacuum_step_hafnia_less_silica_eV": -1.469, "slab_gap_eV": 3.738, "highest_filled_state_shares": {"O": 0.94, "Si": 0.0, "Hf": 0.05, "Ge": 0.01, "Bi": 0.0}, "lowest_empty_state_shares": {"O": 0.43, "Si": 0.0, "Hf": 0.15, "Ge": 0.01, "Bi": 0.42}, "threshold_shift_V": 0.414, "largest_force_left_eV_per_angstrom": 0.063, "dopants": {"Bi": {"effective_coordination_number": 3.8, "oxygen_bond_angstrom": 2.22, "share_of_its_oxygens_on_Si": 0.15, "share_of_its_oxygens_on_Hf": 0.85}, "Ge": {"effective_coordination_number": 4.36, "oxygen_bond_angstrom": 1.802, "share_of_its_oxygens_on_Si": 0.24, "share_of_its_oxygens_on_Hf": 0.71}}, "Si_O_Si_bridges": 41, "oxygens_on_one_Si": 14, "O_O_bonds": 0}, "structure_from_the_learned_potentials": {"cell_angstrom": [10.5, 10.5, 30.0], "elements": "O Si O O O Si Si Si Si O O Si O O Si O O Si O O O Si O O O O O Si Si Si O O O O O Si O Si O Si O O O Si Si O O O Si Si O O Si O Si O O O O O O Si O O Si O O O O O O Si Hf O O Hf O Hf O Hf O O Hf O Hf O O O O O Hf Hf Hf O O Hf O O O Hf O Hf O Hf O O O O Hf Hf Hf Hf O Hf O O O Hf O O O O O Hf O Hf O O O O Hf O O O O Hf O O O O O Hf O O O O O O Ge O O Bi Ge O O O Ge Bi Bi O O Bi O Ge O O", "tags": "0001011010000111101011011110001101000101110000011001111010000110010101112222112111222211111122212211222211112211122221122121221111122111212222111111111111111111111111", "positions_angstrom": [[9.705, 2.914, 5.514], [5.353, 4.503, 6.924], [2.316, 9.972, 6.038], [6.368, 3.43, 10.659], [0.91, 6.389, 7.854], [8.456, 6.312, 14.7], [6.34, 0.036, 11.715], [0.956, 6.766, 6.255], [0.538, 5.111, 13.62], [6.154, 0.969, 8.12], [7.594, 1.298, 5.952], [10.492, 2.656, 8.664], [0.578, 3.699, 7.568], [7.94, 8.474, 10.309], [5.119, 2.575, 11.176], [1.642, 7.352, 10.267], [1.671, 9.917, 10.578], [9.18, 1.547, 6.29], [5.689, 10.262, 10.265], [6.654, 5.392, 6.545], [1.531, 2.802, 11.54], [1.175, 8.529, 11.31], [1.204, 1.643, 9.042], [0.393, 2.888, 17.012], [7.949, 10.454, 11.885], [5.81, 1.481, 12.2], [7.38, 5.381, 15.487], [7.882, 5.614, 7.551], [3.874, 9.891, 6.575], [2.011, 6.292, 9.04], [9.484, 5.245, 14.046], [6.619, 6.06, 10.418], [5.508, 2.968, 6.408], [0.523, 5.121, 11.994], [10.183, 0.298, 5.941], [0.75, 9.684, 6.504], [4.953, 0.424, 5.872], [6.989, 7.44, 9.538], [9.308, 1.839, 7.889], [0.933, 4.085, 10.819], [10.09, 8.63, 11.639], [4.159, 3.511, 12.014], [0.666, 5.363, 5.432], [6.073, 1.426, 6.554], [3.725, 6.947, 6.737], [9.153, 5.271, 6.706], [5.13, 4.514, 8.546], [1.981, 4.861, 9.794], [7.772, 4.447, 16.734], [10.303, 4.247, 6.247], [4.221, 5.457, 6.28], [10.145, 3.56, 9.955], [0.76, 0.127, 9.443], [9.008, 2.535, 18.566], [6.366, 4.65, 9.647], [3.804, 10.355, 8.139], [5.641, 9.36, 12.563], [2.442, 7.147, 5.801], [4.506, 8.368, 6.5], [0.769, 9.697, 8.137], [0.193, 8.203, 6.038], [8.939, 9.539, 10.953], [9.72, 0.092, 10.004], [7.91, 7.113, 8.201], [4.909, 0.551, 9.089], [1.318, 3.782, 14.243], [7.689, 4.542, 8.772], [4.344, 1.83, 9.935], [3.37, 6.848, 8.334], [1.911, 8.416, 12.722], [7.615, 7.311, 13.791], [9.463, 2.16, 17.014], [0.959, 6.455, 24.13], [0.95, 2.452, 22.562], [0.958, 4.978, 22.746], [4.456, 1.201, 24.142], [5.033, 0.944, 19.361], [3.429, 7.908, 16.911], [2.708, 5.304, 24.562], [10.076, 9.96, 19.236], [2.92, 8.882, 14.965], [1.394, 0.476, 19.145], [6.206, 3.864, 23.036], [6.208, 0.052, 24.568], [0.955, 1.197, 24.141], [7.954, 10.231, 22.747], [2.618, 8.792, 20.908], [3.741, 2.861, 14.849], [4.499, 4.297, 19.871], [3.707, 9.524, 17.898], [5.42, 2.912, 18.749], [3.386, 10.27, 19.772], [7.957, 6.453, 24.132], [4.453, 7.701, 22.554], [0.956, 10.233, 22.74], [10.425, 6.931, 17.524], [2.705, 2.494, 24.516], [7.952, 2.454, 22.556], [1.444, 7.566, 16.331], [5.9, 8.17, 14.3], [6.209, 7.744, 24.51], [7.956, 1.202, 24.14], [4.458, 10.229, 22.753], [2.706, 3.862, 23.04], [3.486, 3.281, 17.712], [2.823, 1.229, 21.078], [10.174, 6.193, 19.617], [9.008, 5.175, 17.537], [6.206, 9.116, 23.038], [9.706, 9.118, 23.026], [10.196, 4.238, 19.038], [2.754, 2.68, 13.083], [10.125, 1.059, 20.735], [4.457, 6.448, 24.137], [2.7, 7.746, 24.507], [9.699, 2.498, 24.518], [7.952, 7.704, 22.547], [1.012, 7.424, 20.535], [3.714, 6.546, 18.342], [9.708, 5.309, 24.56], [4.456, 4.977, 22.747], [2.313, 0.918, 16.013], [9.707, 7.749, 24.497], [2.828, 4.784, 18.995], [4.453, 2.45, 22.557], [2.705, 9.115, 23.032], [9.288, 7.263, 15.749], [2.552, 6.048, 20.647], [9.477, 0.599, 16.68], [8.049, 0.189, 19.522], [2.304, 2.866, 16.186], [9.708, 0.054, 24.558], [6.207, 5.302, 24.56], [9.483, 3.708, 20.857], [5.22, 8.97, 20.174], [8.289, 2.026, 20.506], [2.702, 0.052, 24.561], [9.258, 8.795, 17.622], [7.956, 4.981, 22.744], [0.959, 7.703, 22.543], [6.204, 2.495, 24.511], [9.705, 3.866, 23.041], [6.633, 2.996, 20.324], [1.424, 3.352, 19.815], [8.394, 3.016, 16.105], [6.503, 4.157, 17.632], [1.192, 5.262, 17.82], [0.034, 9.331, 14.716], [9.205, 9.372, 15.908], [5.152, 7.622, 16.023], [5.503, 7.976, 9.403], [4.362, 7.967, 11.332], [1.251, 1.721, 20.608], [5.015, 10.334, 15.018], [7.57, 9.727, 15.293], [6.227, 1.426, 17.202], [1.342, 8.116, 14.482], [6.583, 1.278, 15.193], [6.295, 9.98, 18.41], [1.343, 6.385, 14.15], [4.871, 6.998, 13.086], [4.691, 6.856, 20.456], [2.874, 0.714, 13.226], [3.286, 0.115, 14.802], [9.972, 8.864, 20.853], [0.935, 8.321, 18.748]]}, "structure_after_r2SCAN": {"cell_angstrom": [10.5, 10.5, 30.0], "elements": "O Si O O O Si Si Si Si O O Si O O Si O O Si O O O Si O O O O O Si Si Si O O O O O Si O Si O Si O O O Si Si O O O Si Si O O Si O Si O O O O O O Si O O Si O O O O O O Si Hf O O Hf O Hf O Hf O O Hf O Hf O O O O O Hf Hf Hf O O Hf O O O Hf O Hf O Hf O O O O Hf Hf Hf Hf O Hf O O O Hf O O O O O Hf O Hf O O O O Hf O O O O Hf O O O O O Hf O O O O O O Ge O O Bi Ge O O O Ge Bi Bi O O Bi O Ge O O", "tags": "0001011010000111101011011110001101000101110000011001111010000110010101112222112111222211111122212211222211112211122221122121221111122111212222111111111111111111111111", "positions_angstrom": [[9.705, 2.914, 5.514], [5.353, 4.503, 6.924], [2.316, 9.972, 6.038], [6.304, 3.437, 10.693], [0.91, 6.389, 7.854], [8.37, 6.035, 14.861], [6.368, 0.002, 11.728], [0.956, 6.766, 6.255], [0.391, 4.962, 13.585], [6.154, 0.969, 8.12], [7.594, 1.298, 5.952], [10.492, 2.656, 8.664], [0.578, 3.699, 7.568], [7.951, 8.453, 10.331], [5.092, 2.538, 11.247], [1.662, 7.357, 10.276], [1.677, 9.915, 10.6], [9.18, 1.547, 6.29], [5.686, 10.239, 10.275], [6.654, 5.392, 6.545], [1.588, 2.809, 11.553], [1.19, 8.519, 11.336], [1.204, 1.643, 9.042], [0.426, 2.35, 17.23], [7.984, 10.456, 11.875], [5.83, 1.433, 12.222], [7.409, 5.113, 15.785], [7.882, 5.614, 7.551], [3.874, 9.891, 6.575], [2.011, 6.292, 9.04], [9.356, 5.043, 14.078], [6.642, 6.046, 10.421], [5.508, 2.968, 6.408], [0.374, 5.063, 11.963], [10.183, 0.298, 5.941], [0.75, 9.684, 6.504], [4.953, 0.424, 5.872], [7.009, 7.418, 9.55], [9.308, 1.839, 7.889], [0.928, 4.057, 10.83], [10.104, 8.621, 11.655], [4.139, 3.407, 12.154], [0.666, 5.363, 5.432], [6.073, 1.426, 6.554], [3.725, 6.947, 6.737], [9.153, 5.271, 6.706], [5.13, 4.514, 8.546], [1.958, 4.868, 9.808], [7.91, 4.14, 16.954], [10.303, 4.247, 6.247], [4.221, 5.457, 6.28], [10.14, 3.525, 9.963], [0.774, 0.123, 9.449], [9.022, 2.067, 18.677], [6.362, 4.634, 9.658], [3.804, 10.355, 8.139], [5.768, 9.272, 12.578], [2.442, 7.147, 5.801], [4.506, 8.368, 6.5], [0.769, 9.697, 8.137], [0.193, 8.203, 6.038], [8.957, 9.524, 10.953], [9.732, 0.07, 9.996], [7.91, 7.113, 8.201], [4.909, 0.551, 9.089], [1.09, 3.626, 14.183], [7.689, 4.542, 8.772], [4.345, 1.805, 9.97], [3.37, 6.848, 8.334], [1.924, 8.385, 12.757], [7.479, 6.977, 13.948], [9.447, 1.745, 17.104], [1.246, 5.867, 24.294], [1.238, 1.865, 22.726], [1.246, 4.39, 22.91], [4.744, 0.613, 24.306], [5.274, 0.49, 19.536], [3.482, 7.525, 17.039], [2.996, 4.716, 24.726], [10.306, 9.451, 19.463], [2.883, 8.716, 15.132], [1.609, -0.045, 19.345], [6.493, 3.276, 23.2], [6.496, -0.536, 24.732], [1.242, 0.61, 24.306], [8.242, 9.643, 22.912], [2.898, 8.267, 21.055], [3.518, 3.143, 14.986], [4.692, 3.874, 20.041], [3.883, 9.117, 18.037], [5.621, 2.484, 18.94], [3.654, 9.79, 19.935], [8.244, 5.866, 24.297], [4.74, 7.114, 22.718], [1.244, 9.645, 22.904], [10.643, 6.502, 17.611], [2.993, 1.906, 24.68], [8.239, 1.866, 22.72], [1.558, 7.097, 16.374], [5.81, 7.958, 14.317], [6.496, 7.156, 24.674], [8.243, 0.614, 24.304], [4.745, 9.641, 22.917], [2.994, 3.274, 23.204], [3.747, 2.877, 17.907], [3.068, 0.731, 21.235], [10.709, 5.578, 19.643], [9.225, 4.803, 17.705], [6.494, 8.528, 23.202], [9.993, 8.53, 23.19], [10.424, 3.643, 19.085], [2.676, 2.644, 13.224], [10.332, 0.56, 20.906], [4.744, 5.861, 24.301], [2.988, 7.159, 24.671], [9.986, 1.91, 24.682], [8.24, 7.116, 22.711], [1.323, 6.927, 20.681], [3.82, 6.166, 18.504], [9.995, 4.721, 24.724], [4.743, 4.39, 22.911], [2.542, 0.83, 16.211], [9.994, 7.161, 24.661], [3.014, 4.356, 19.179], [4.74, 1.862, 22.721], [2.992, 8.527, 23.196], [9.285, 6.952, 15.899], [2.857, 5.567, 20.872], [9.254, 0.276, 16.526], [8.276, -0.319, 19.69], [2.371, 2.803, 16.472], [9.995, -0.534, 24.722], [6.494, 4.714, 24.725], [9.724, 3.174, 20.942], [5.456, 8.504, 20.297], [8.477, 1.546, 20.658], [2.989, -0.536, 24.725], [9.556, 8.458, 17.738], [8.243, 4.393, 22.909], [1.246, 7.115, 22.708], [6.491, 1.907, 24.675], [9.992, 3.278, 23.205], [6.795, 2.507, 20.602], [1.656, 2.839, 19.952], [8.475, 2.748, 16.24], [6.731, 3.814, 17.96], [1.521, 4.571, 17.697], [0.052, 9.036, 14.836], [9.237, 8.911, 16.016], [5.082, 7.252, 15.991], [5.522, 7.953, 9.39], [4.368, 8.057, 11.282], [1.48, 1.212, 20.779], [5.081, 10.062, 15.086], [7.552, 9.202, 15.474], [6.409, 1.021, 17.35], [1.396, 7.93, 14.473], [6.857, 0.794, 15.358], [6.508, 9.548, 18.542], [1.216, 6.256, 14.064], [4.757, 6.958, 12.995], [4.948, 6.375, 20.567], [2.944, 0.686, 13.451], [3.348, -0.057, 14.969], [10.228, 8.281, 21.024], [1.164, 7.824, 18.878]]}, "run_times": ["melt and quench of 2 cells with the learned potential PET-MAD, 64 runs (166 atoms): 2,166 to 7,622 s each on 4 vCPUs (AMD EPYC, Intel Xeon).", "r²SCAN relaxation, 128 runs (166 atoms): 136 to 1,329 s each on 16 vCPUs (AMD EPYC, Intel Xeon).", "HSE06 single point, 4 runs (166 atoms): 404 to 640 s each on 16 vCPUs (AMD EPYC, Intel Xeon)."]}